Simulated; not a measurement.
{"property": "cleavage", "host": "Nb", "host_structure": "bcc", "plane": "(1 1 0)", "series": ["The cleavage of bcc Nb", "The cleavage of bcc crystals on (1 1 0)"], "definition": "The work of separation is the energy to part the crystal at a cut, per unit area, and so is the sum of the two new faces' energies. The rigid one moves the two sides apart with no atom relaxed, and the traction is its slope with the opening. The cut is the one with the lowest relaxed work that was found in the plane's own cell, and the lowest work also counts any wider cell that was searched. Griffith's toughness is the stress intensity at which a sharp mode-I crack on this plane releases the lowest work, by anisotropic elasticity in plane strain. It is given as a range over the directions of the crack's front. It leaves out lattice trapping and plastic flow, so a ductile metal's real toughness is far higher. The z axis is the plane's normal, so a slab's upper face is (1 1 0).", "method": "r²SCAN in VASP 6.6.1 (a patched build), on 7 atoms that are 16.4 Å thick, in a cell of 2.86 × 2.86 Å at 109°, with about 12.5 Å of vacuum once they're apart. The learned potential PET-MAD ranked 1 cut of the plane's own cell, and searched the lowest for other forms, in 32 relaxations from shakes and bursts of heat. It searched 2 doubled cells and the 2×2 one likewise, for reconstructions and stepped cuts, in 271 more. r²SCAN then relaxed the starts that are listed, and every value and structure here is DFT's. No atom was added or removed, and a reconstruction of a longer period would be missed. Proposed forms in which a layer peels off, or a whole dense plane of a clean face slides onto other sites, were left out, since in a metastable crystal they begin another phase. The slab's middle, with 1 of its atoms, was held as in the crystal. The rest was relaxed on 144 k-points, and the energy is on 392 k-points, with Methfessel–Paxton smearing of 0.16 eV and, where its faces differ, a dipole correction. A relaxation had that only if the slab has a gap and its two vacuum levels differ by over 1 eV. The closed cell has the same points in the plane, and its cut was opened by lengthening its third vector, with fewer points along that as it opens, which can move the curve's tail by up to 3% of the work. All values are from plane waves to 600 eV and the PAW dataset Nb_sv_GW. Stresses were corrected for the basis's Pulay stress. Moments, parallel on each face, were tried on any d elements among the atoms that lose bonds. A magnetic state is given if it's over 4 meV lower, so where moments are just setting in, a traction can be too high by a few per cent of the peak. PBEsol, RPBE and r²SCAN+rVV10 repeated the key energies, and the traction at r²SCAN's peak, as single points on its structures, strained to their own lattices, but for r²SCAN+rVV10, which is on r²SCAN's. The other functionals had the starting moments of r²SCAN's magnetic states, and tried no others. Bader's charges are from critic2. Neighbours are listed out to 3.49 Å, or to 1.22 times the nearest one's distance if that is more, and gaps are those on the k-mesh. There is no spin–orbit coupling, zero-point motion or temperature.", "known_errors": "The main method missed its check against published measurements, most of them taken from abstracts or at second hand: Griffith's toughness was off by 64% (1.3 MPa√m) at the median of 12 measured planes of metallic crystals, and too low in 9, as plastic flow adds to the real one, and the order was right in 60% of the pairs whose measurements differ by over 30%. The plane of lowest toughness was one that is seen to cleave most readily in 36 of 47 crystals. In a sample of planes, a finer k-mesh or a thicker slab moved the work by under 1%, but by 3% where a face reconstructs deeply. Single points in a second code, our DFT code, on the same structures gave most works within 2%, and all within about 4%. With dispersion a slab still attracts its images: twice the vacuum raised such functionals' works by up to 0.013 J/m², which is 3% of a layered crystal's. A harder search of the wider cells was then added wherever a wider form competes, except in metallic elements, but such a plane may have a still lower one. The traction is that of the cut of the lowest rigid work, and on the learned potential another cut's peak is over 10% lower in 4% of planes.", "rigid_work_of_separation_J_per_m2": {"r2SCAN": 4.53, "PBEsol": 4.71, "RPBE": 3.98, "r2SCAN+rVV10": 5.07}, "relaxed_work_of_separation_J_per_m2": {"r2SCAN": 4.43, "PBEsol": 4.62, "RPBE": 3.88, "r2SCAN+rVV10": 4.96}, "agreement_on_the_lowest_work": "The methods span 1.08 J/m², or 24% of their mean size.", "peak_traction_GPa": {"r2SCAN": 25.4, "PBEsol": 26.6, "RPBE": 22.9, "r2SCAN+rVV10": 26.8}, "agreement_on_the_traction": "The methods span 3.9 GPa, or 15% of their mean size.", "opening_at_the_peak_r2SCAN_ang": 0.8, "Griffith_toughness_r2SCAN_MPa_sqrt_m": [0.56, 0.62], "stiffness_along_the_normal_r2SCAN_GPa": 205, "cut": {"bonds_broken_in_the_cell": "2 Nb–Nb of 2.86 Å, 2 Nb–Nb of 3.30 Å", "outermost_atoms": "1 Nb on both faces", "gap_between_its_atomic_planes_ang": 2.34, "bonds_broken_per_nm2": 51.8, "rigid_work_per_broken_bond_r2SCAN_eV": 0.55}, "perfect_crystal_r2SCAN": {"space_group": "Im-3m (229)", "conventional_cell_to_which_the_indices_refer": {"a_ang": 3.303}, "atoms": [{"element": "Nb", "neighbours_ang": "8 Nb at 2.861, 6 Nb at 3.303", "bader_charge_e": 0.0}]}, "rigid_opening_r2SCAN": {"columns": ["opening_ang", "energy_J_per_m2", "traction_GPa"], "rows": ["0 | 0.0 | -0.07", "0.15 | 0.069 | 9.04", "0.3 | 0.266 | 16.8", "0.45 | 0.56 | 21.9", "0.6 | 0.912 | 24.6", "0.8 | 1.417 | 25.4", "1.05 | 2.035 | 23.7", "1.4 | 2.783 | 18.8", "1.9 | 3.544 | 11.9", "2.6 | 4.121 | 5.32", "3.6 | 4.427 | 1.5", "apart | 4.533 | –"]}, "starts_on_the_coarser_mesh_r2SCAN": [{"start": "the rigid cut", "work_J_per_m2": 4.43, "ended": "as the one given"}, {"start": "a shake of the best", "work_J_per_m2": 4.43}], "relaxed_slab_r2SCAN": {"work_function_eV": 4.58, "outermost_atoms_of_either_face": [{"element": "Nb", "depth_ang": 0.0, "moved_outwards_ang": -0.1, "moved_sideways_ang": 0.0, "neighbours_ang": "2 Nb at 2.782, 4 Nb at 2.861, 2 Nb at 3.236, 2 Nb at 3.303", "bader_charge_e": -0.11}, {"element": "Nb", "depth_ang": 2.24, "moved_outwards_ang": -0.01, "moved_sideways_ang": 0.0, "neighbours_ang": "2 Nb at 2.782, 6 Nb at 2.861, 2 Nb at 3.236, 4 Nb at 3.304", "bader_charge_e": 0.11}], "structure": {"cell_ang": [[2.861, 0.0, 0.0], [-0.954, 2.697, 0.0], [0.0, 0.0, 26.5]], "atoms_ang": ["Nb 0.954 1.349 6.355", "Nb 1.907 2.697 8.594", "Nb 2.861 4.046 10.932", "Nb 3.814 5.394 13.258", "Nb 4.768 6.743 15.583", "Nb 5.722 8.092 17.921", "Nb 6.675 9.440 20.160"]}}, "run_times": ["r²SCAN relaxation of the crystal, in VASP (1 atoms): 208 s on 16 vCPUs (AMD EPYC).", "a search of cuts and their faces on the learned potential PET-MAD (7 atoms): 67 s on 16 vCPUs (AMD EPYC).", "r²SCAN relaxation of a slab, in VASP (7 atoms): 682 s on 16 vCPUs (Intel Xeon).", "r²SCAN trial of moments, in VASP (7 atoms): 1,052 s on 16 vCPUs (AMD EPYC).", "r²SCAN relaxation of a slab, from a shake, in VASP (7 atoms): 1,137 s on 16 vCPUs (AMD EPYC).", "r²SCAN single point of the closed cell, in VASP (7 atoms): 345 s on 16 vCPUs (AMD EPYC).", "r²SCAN single point of a slab, in VASP, 2 runs (7 atoms): 864 to 4,284 s each on 16 vCPUs (AMD EPYC).", "r²SCAN single point of a partly opened cut, in VASP, 10 runs (7 atoms): 736 to 2,273 s each on 16 vCPUs (AMD EPYC, Intel Xeon).", "PBEsol relaxation of the crystal, in VASP (1 atoms): 25 s on 16 vCPUs (AMD EPYC).", "PBEsol single point of the closed cell, in VASP (7 atoms): 215 s on 16 vCPUs (AMD EPYC).", "PBEsol single point of a slab, in VASP, 2 runs (7 atoms): 242 to 351 s each on 16 vCPUs (AMD EPYC).", "PBEsol single point of a partly opened cut, in VASP (7 atoms): 287 s on 16 vCPUs (AMD EPYC).", "RPBE relaxation of the crystal, in VASP (1 atoms): 26 s on 16 vCPUs (AMD EPYC).", "RPBE single point of the closed cell, in VASP (7 atoms): 146 s on 16 vCPUs (Intel Xeon).", "RPBE single point of a slab, in VASP, 2 runs (7 atoms): 170 to 274 s each on 16 vCPUs (AMD EPYC, Intel Xeon).", "RPBE single point of a partly opened cut, in VASP (7 atoms): 453 s on 16 vCPUs (AMD EPYC).", "r²SCAN+rVV10 single point of the closed cell, in VASP (7 atoms): 428 s on 16 vCPUs (Intel Xeon).", "r²SCAN+rVV10 single point of a slab, in VASP, 2 runs (7 atoms): 817 to 932 s each on 16 vCPUs (AMD EPYC, Intel Xeon).", "r²SCAN+rVV10 single point of a partly opened cut, in VASP (7 atoms): 1,916 s on 16 vCPUs (AMD EPYC).", "a search of faces in a wider cell on the learned potential PET-MAD, 3 runs (14 to 28 atoms): 94 to 372 s each on 16 vCPUs (AMD EPYC).", "r²SCAN phonons and stiffness of the unstrained crystal, in VASP (32 atoms): 2,210 s on 32 vCPUs (AMD EPYC)."]}